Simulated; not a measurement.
{"formula": "In2Sn3F8", "space_group": "C2/c", "property": "effective masses", "method": {"name": "r²SCAN+rVV10 without spin–orbit coupling or phonons, as the bare bands' conductivity masses, averaged over each edge's carriers at 300 K", "program": "The DFT code and BoltzTraP2 26.3.1", "known_error": "In our tests against HSE06 with spin–orbit coupling, r²SCAN's mean masses were 8% off for the electrons of 12 semiconductors and 13% off for the holes of nine, which were mostly too light."}, "notes": ["A carrier's mass is the harmonic mean over directions.", "The distance to the next band is the least at one k-point, among the states within 0.1 eV of the edge.", "Spin–orbit coupling on its heavy atoms can change the masses markedly.", "Coordinates of k are in the reciprocal axes of the conventional cell.", "The remaining notes are on the crystal's structure and ground state.", "The gap of a halide in r²SCAN+rVV10 is typically 25 to 35% too narrow, by our tests."], "caution": "The crystal's structure or ground state is in some doubt; see the notes after the results.", "structure": {"cell": {"a": 12.063, "b": 7.823, "c": 12.432, "beta": 103.98}, "sites": [["In", "8f", 0.2716, 0.1696, 0.3565], ["Sn", "4e", 0, 0.9228, 0.25], ["Sn", "8f", 0.1179, 0.2128, 0.0393], ["F", "8f", 0.0862, 0.0983, 0.3657], ["F", "8f", 0.1359, 0.0365, 0.1777], ["F", "8f", 0.2014, 0.3572, 0.1729], ["F", "8f", 0.227, 0.4027, 0.9614]], "relaxed_in": "r²SCAN+rVV10", "starting_structure": "a calculated one from the Alexandria database"}, "values": {"electron_mass_mₑ": 0.81, "electron_masses_by_direction_mₑ": {"at 20° from c": 0.69, "along b": 0.8, "at 20° from the normal to the bc plane": 0.97}, "electron_density_of_states_mass_mₑ": 1.2, "effective_density_of_conduction_states_at_300_K_per_cm3": 3.4e+19, "conduction_bottom_at": "near k = (0.77, 0, 0.24)", "distance_to_the_next_conduction_band_eV": 0.14, "hole_mass_mₑ": 2.5, "hole_masses_by_direction_mₑ": {"at 5° from the normal to the ab plane": 1.2, "at 5° from a": 4.1, "along b": 8.6}, "hole_density_of_states_mass_mₑ": 4.9, "effective_density_of_valence_states_at_300_K_per_cm3": 2.8e+20, "valence_top_at": "near k = (0.3, 0.05, −0.15)", "distance_to_the_next_valence_band_eV": 0.09}, "ground_state": {"method": "r²SCAN+rVV10", "program": "dft", "energy_above_hull_meV_per_atom": 110, "magnetic_order": "none"}, "notes_on_the_results": {"notes": ["The remaining notes are on the crystal's structure and ground state.", "The crystal's relaxation moved far from the starting structure.", "The crystal's strongest bonds, judged by their lengths, formed chains before its relaxation, and now form a three-dimensional network.", "Started from a learned potential's guess instead, DFT relaxes the crystal into another form, with space group C2/c and 19.93 Å³ per atom, which is 18 meV per atom lower, and which the energy above the hull doesn't count."]}, "run_times": {"this_property": ["r²SCAN+rVV10 single point with band energies, 7 runs (26 atoms, 18 k-points): from 6 s (bands at 2 k-points) to 56 s (bands at 248 k-points) on 16 vCPUs (AMD EPYC), summing to 4.2 min.", "BoltzTraP2, band interpolation and Boltzmann transport (26 atoms, 7 bands, 575 irreducible k-points): 13 s on 4 vCPUs (Intel Xeon).", "Together these used 67 vCPU-minutes."]}}